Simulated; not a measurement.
{"formula": "CsAu2AsSe4", "space_group": "I222", "property": "Bader charges", "method": {"name": "r²SCAN+rVV10, with Bader's analysis of the density", "program": "our DFT code", "known_error": "In our tests on over 100 crystals, our DFT code's and VASP's mean charges of an element differed by 0.01 e in the median, and by about 0.3 e at most, in perchlorates, where our DFT code's match a calculation with all the electrons."}, "notes": ["A Bader charge is not an oxidation state: in a salt it's usually smaller, and in an alloy it also counts how the atoms share the space.", "Our own script averages the atoms' charges, and gives any maximum of the density on a bond between two like atoms of a non-metal or metalloid to those atoms.", "The values leave out spin–orbit coupling."], "caution": "The crystal's structure or ground state is in some doubt; see the notes after the results.", "values": {"mean_charges_e": {"Cs": 0.81, "Au": -0.01, "As": 0.64, "Se": -0.35}, "mean_basin_volumes_Å3": {"Cs": 37.5, "Au": 29.4, "As": 17.7, "Se": 32.3}}, "structure": {"cell": {"a": 6.475, "b": 8.412, "c": 9.067}, "sites": [["Cs", "2a", 0, 0, 0], ["Au", "4j", 0, 0.5, 0.1667], ["As", "2c", 0, 0, 0.5], ["Se", "8k", 0.1974, 0.1692, 0.3479]], "relaxed_in": "r²SCAN+rVV10", "starting_structure": "a calculated one from the Alexandria database"}, "ground_state": {"method": "r²SCAN+rVV10", "program": "our DFT code", "energy_above_hull_meV_per_atom": 57, "magnetic_order": "none"}, "notes_on_the_results": {"notes": ["The remaining notes are on the crystal's structure and ground state.", "At its size, the gap in r²SCAN+rVV10 is typically 20 to 40% too narrow, by our tests, and can be under half the real one."]}, "run_times": {"this_property": ["Our DFT code, r²SCAN+rVV10 single point with Bader charges (8 atoms, 144 k-points): 39 s on 4 vCPUs (Intel Xeon)."]}}